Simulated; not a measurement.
{"title": "Dissociative adsorption, on bare W(110): AlMe₂(OiPr) monomer dissociates at its bond to Me", "sort": "dissociative adsorption", "process": "Steps of this sort occur in chemical vapour and atomic layer deposition. These molecules and this surface are one of many combinations that were calculated for comparison, and need not be a working process.", "equation": "AlMe₂(OiPr) → AlMe(OiPr)* + Me*", "notation": "A star marks what is bound to the surface. Me is methyl and OiPr is isopropoxo. AlMe₂(OiPr) arrives as a monomer. Such compounds can form dimers or chains, and the energies leave out what it takes to part those.", "surface": "bare W(110)", "molecules": ["AlMe₂(OiPr), isopropoxodimethylaluminium (DMAI)"], "series": [{"series": "on several surfaces: AlMe₂(OiPr) monomer dissociates at its bond to Me", "what_changes": "the surface", "here": "bare W(110)"}, {"series": "on bare W(110): a precursor of Al dissociates at its bond to Me", "what_changes": "the rest of the precursor", "here": "AlMe₂(OiPr) monomer"}], "method": {"slab": "The slab was cut from the bulk crystal, with 4 atomic layers. The lowest 2 are held at the bulk's places. The cell has r²SCAN+rVV10's own lattice constants. For this record DFT relaxed all but the 32 held atoms of the slab's 64 (W₆₄), in a periodic cell of 10.95 by 10.95 Å at 109° (1.13 nm²) that is 25 Å high.", "dft": "Plane-wave PAW DFT in our DFT code, with a cutoff of 540 eV (around which the plane waves fade out), a 3×3 mesh of k-points centred on Γ, Gaussian smearing of 0.2 eV and a dipole correction. Each gas is one molecule in a box, at the same cutoff. Structures were converged on r²SCAN+rVV10's own forces, to 0.03 eV/Å unless a doubt says otherwise, by our optimiser, in which a learned potential only chooses the next point. Each energy is then a single point with a search for lower electronic states, magnetic ones included. The values in rev-vdW-DF2 and RPBE are such single points on r²SCAN+rVV10's structures, and not those methods' own minima or saddles. RPBE has no dispersion term, so can put a state that dispersion binds, as it does a large adsorbed molecule, far too high.", "search": "Paths were searched with the potential PET-MAD (PET-MAD-S 1.6, learned from r²SCAN without spin), with D3(BJ) added. From 6 choices of reacting atoms it relaxed 224 poses with the bonds half made, tried to climb from 44 of them to saddles, and drove the bonds from 20 other starts, and found 14 paths, repeats included. The choices were of these sorts: over one W atom; with the molecule's Al brought to a W atom bonded to ten W, and its C to a W atom bonded to ten W. A second learned potential made 185 further searches for saddles and relaxed 200 poses of the adsorbed gas. One of the lowest paths was then tried in DFT. A lower path, or another reaction altogether, may exist. Any barrier between the gas and the path's start wasn't searched for in DFT."}, "known_errors": ["This sort of step missed our check against measurements. Against 10 barriers from the gas to the dissociation of H₂, CH₄ and NH₃ on elemental metals, derived from experiments, r²SCAN+rVV10 was off by 0.34 eV on average (55% of their mean size), and too low in 9. Of 24 differences over 0.3 eV between those cases, r²SCAN+rVV10 had the right sign in 24, and was off by 0.26 eV (35%) on average. Most of the references are for a rigid face, where ours relaxes. That of H₂ on Ru is on the way in from the gas, where ours is a later saddle. No precursor was checked.", "In 97 random steps of this kind, searched with one potential, a second search with twice the tries found a path more than 0.1 eV lower, or one with no barrier, in 16, where barriers averaged 0.9 eV. Three slower ones hadn't ended, and neither search can find a mechanism that wasn't among its routes.", "On our structures, mostly of non-metals, VASP's single points repeated 133 of r²SCAN+rVV10's barriers to 0.008 eV on average (1% of their mean size), and 159 reaction energies to 0.012 eV (1%). A finer k-mesh moved such values by under 0.01 eV on average (under 1%), and by 0.17 eV at most.", "Energies are electronic ones, extrapolated to no smearing, with no zero-point, thermal or entropy terms and no spin–orbit coupling. They hold for this slab and coverage, and the slab's size wasn't varied for this case."], "reacting_bonds": {"site_and_mechanism": "over one W atom", "bonds_to_break": ["Al65–C66"], "pairs_that_the_search_drew_together": ["Al65–W52", "C66–W52"]}, "outcome": "No barrier was found along this path. DFT followed it downhill to the reacted state. It starts 0.62 eV below the reactants apart, with the gas's nearest atom 3.4 Å from one of the surface's. The gas can also stay whole, as the adsorbed complex, and the barrier from that is unknown.", "values": [{"quantity": "barrier from the path's start to its end", "definition": "No saddle was found, in r²SCAN+rVV10. The other methods didn't test that.", "eV": {"r²SCAN+rVV10": 0.0}}, {"quantity": "adsorption energy", "definition": "The energy of the adsorbed complex less that of the reactants apart. It's negative where the gas binds, before it reacts. Only places near the reacting sites were searched.", "eV": {"r²SCAN+rVV10": -2.99, "rev-vdW-DF2": -2.58, "RPBE": -1.04}, "agreement": "The slab's 2 methods with dispersion agree on the sign, and span 0.41 eV, or 14% of r²SCAN+rVV10's value. RPBE, without dispersion, has the same sign as r²SCAN+rVV10."}, {"quantity": "reaction energy", "definition": "The energy of the path's end less that of the reactants apart. It's negative where the step releases energy. The product is the minimum in which this path ends, and may not be the lowest.", "eV": {"r²SCAN+rVV10": -3.25, "rev-vdW-DF2": -2.81, "RPBE": -1.24}, "agreement": "The slab's 2 methods with dispersion agree on the sign, and span 0.44 eV, or 14% of r²SCAN+rVV10's value. RPBE, without dispersion, has the same sign as r²SCAN+rVV10."}, {"quantity": "reaction energy to the lowest product found", "definition": "The same equation's energy, to the lowest product of a separate search over sites and conformers, which a learned potential proposed and DFT relaxed. No path to that product was calculated. This case's series take this value. Its route or site, before it relaxed: over one W atom. In it Al65 is bonded to O77, C66, W62, W51 and W63; C70 is bonded to H73, H72, H71, W52, W49 and W64.", "eV": {"r²SCAN+rVV10": -3.57, "rev-vdW-DF2": -3.07, "RPBE": -1.46}, "agreement": "The slab's 2 methods with dispersion agree on the sign, and span 0.50 eV, or 14% of r²SCAN+rVV10's value. RPBE, without dispersion, has the same sign as r²SCAN+rVV10."}], "states": {"about": "All of these are r²SCAN+rVV10's, unless a key names another method. An atom's number is its place in the cell, and a bonded neighbour is any atom within about 1.3 times the sum of the covalent radii, which at a saddle can be a mere contact. Energies count from the surface before the step, with any arriving gas far away. Where a molecule has no bound empty level, its LUMO is a state of its box. A d band's centre is taken from 10 eV below the Fermi level to 5 eV above. The dipole is the whole cell's, and is positive where its positive end is on top.", "in_order": [{"state": "the surface before the step", "is": "a minimum", "bonded_neighbours_Å": {"W52": "10 W at 2.68 to 3.16"}, "bader_charges_e": {"W52": -0.06}, "work_function_eV": 4.99, "d_band_centres_from_the_fermi_level_eV": {"W52": -0.2}, "dipole_e_Å": 0.06}, {"state": "the arriving gas", "is": "a molecule of AlC₅H₁₃O", "lengths_Å": {"Al65–C66": 1.94}, "bonded_neighbours_Å": {"Al65": "O77 1.70, C66 1.94, C70 1.95", "C66": "H68 1.09, H69 1.09, H67 1.09, Al65 1.94"}, "bader_charges_e": {"Al65": 2.4, "C66": -0.76}, "homo_lumo_gap_eV": {"r²SCAN+rVV10": 5.97}}, {"state": "the adsorbed complex", "is": "a minimum off the path, the lowest that was found with the gas whole, which may lie at another site", "energy_eV": -2.99, "lengths_Å": {"Al65–C66": 1.96, "O77–W63": 2.08, "Al65–W64": 2.77}, "bonded_neighbours_Å": {"W63": "O77 2.08, 10 W at 2.73 to 3.22, Al65 2.89", "W64": "10 W at 2.67 to 3.18, Al65 2.77", "Al65": "O77 1.84, C66 1.96, C70 2.05, W64 2.77, W52 2.80, W63 2.89", "C66": "H68 1.09, H69 1.09, H67 1.10, Al65 1.96", "O77": "C75 1.45, Al65 1.84, W63 2.08"}, "bader_charges_e": {"W63": 0.31, "W64": -0.47, "Al65": 2.28, "C66": -0.72, "O77": -1.35, "sum over the atoms from the gas": 0.0}, "work_function_eV": 4.13, "dipole_e_Å": 0.59, "other_bonds_since_the_reactants": "W52–C70, W63–Al65, W63–O77 and W64–Al65 formed"}, {"state": "the path's start", "is": "no minimum, but the point from which DFT's free relaxation began, as the potential's search placed it", "energy_eV": -0.62, "lengths_Å": {"Al65–C66": 1.96, "Al65–W52": 4.05, "C66–W52": 3.76}}, {"state": "the path's end", "is": "a minimum", "energy_eV": -3.25, "lengths_Å": {"Al65–C66": 3.22, "Al65–W52": 2.98, "C66–W52": 2.29}, "bonded_neighbours_Å": {"W52": "C66 2.29, 10 W at 2.71 to 3.22, Al65 2.98", "Al65": "O77 1.83, C70 1.96, W56 2.62, W51 2.87, W52 2.98", "C66": "H69 1.10, H67 1.10, H68 1.14, W52 2.29, W64 2.42"}, "bader_charges_e": {"W52": 0.21, "Al65": 1.91, "C66": -0.49, "sum over the atoms from the gas": -0.17}, "work_function_eV": 4.08, "dipole_e_Å": 0.62, "other_bonds_since_the_reactants": "W51–Al65, W51–O77, W56–Al65, W64–C66 and W64–H68 formed"}]}, "structures": {"about": "Positions in Å of the reacting groups and the atoms that hold them, with the vacuum along +z. The slab is periodic in its plane, so two bonded atoms may be printed a cell apart. The minima and saddles are r²SCAN+rVV10's.", "the path's start": "W51 5.47 0.00 12.65; W52 4.57 2.58 12.65; W56 7.30 2.58 12.65; W64 1.82 2.58 12.64; Al65 4.95 1.66 16.58; C66 4.03 3.36 16.29; H67 3.83 3.80 17.27; H68 3.06 3.26 15.79; H69 4.62 4.10 15.73; C70 6.87 1.53 16.86; H71 7.39 2.47 16.65; H72 7.35 0.75 16.27; H73 7.08 1.29 17.91; C74 3.23 -1.03 18.75; C75 3.88 -0.96 17.38; C76 5.27 -1.57 17.40; O77 3.90 0.39 16.95; H78 3.14 -2.06 19.09; H79 2.23 -0.58 18.72; H80 3.83 -0.48 19.48; H81 3.26 -1.52 16.67; H82 5.91 -1.07 18.13; H83 5.23 -2.63 17.66; H84 5.75 -1.48 16.41", "the path's end": "W51 5.44 -0.05 12.75; W52 4.56 2.59 12.74; W56 7.32 2.60 12.65; W64 1.85 2.60 12.71; Al65 6.37 1.62 14.89; C66 3.29 2.49 14.65; H67 3.47 1.56 15.20; H68 2.16 2.61 14.75; H69 3.62 3.34 15.25; C70 6.44 2.35 16.71; H71 6.40 3.44 16.66; H72 7.37 2.08 17.22; H73 5.61 2.00 17.32; C74 4.41 -1.42 16.38; C75 5.74 -1.23 15.70; C76 6.91 -1.11 16.65; O77 5.66 -0.06 14.85; H78 4.41 -2.34 16.97; H79 3.60 -1.49 15.64; H80 4.19 -0.58 17.05; H81 5.92 -2.09 15.03; H82 6.76 -0.31 17.37; H83 7.04 -2.05 17.19; H84 7.83 -0.92 16.09"}, "run_times": ["search for the step's paths with the learned potential PET-MAD and D3(BJ) (84 atoms): 2,465 s on 16 vCPUs (Intel Xeon).", "first guesses at the step's saddles with the learned potential PET-MAD and D3(BJ) (84 atoms): 259 s on 16 vCPUs (Intel Xeon).", "searches for saddles and their ends with a learned potential, and not DFT, 3 runs (84 atoms): 33 to 219 s each on one shared H100.", "turning groups about their bonds, with no energies: 3 s on 4 vCPUs (AMD EPYC).", "relaxations with a learned potential, and not DFT, 2 runs (84 atoms): 42 to 46 s each on one shared H100.", "checks of the proposed structures with the learned potential PET-MAD and D3(BJ), 2 runs (84 atoms): 22 to 180 s each on 8 vCPUs (AMD EPYC).", "r²SCAN+rVV10 relaxation in our DFT code, with the learned potential PET-MAD choosing the steps, 9 runs (64 to 84 atoms): 88 to 895 s each on 16 vCPUs (AMD EPYC, Intel Xeon).", "r²SCAN+rVV10 single point in our DFT code, with a search for lower electronic states, 11 runs (64 to 84 atoms): 462 to 2,153 s each on 16 vCPUs (AMD EPYC, Intel Xeon, Intel Xeon 6975P-C).", "r²SCAN+rVV10 relaxation of a molecule in our DFT code, with the learned potential PET-MAD choosing the steps (20 atoms): 46 s on 8 vCPUs (AMD EPYC).", "r²SCAN+rVV10 single point of a molecule in our DFT code, with a search for lower electronic states (20 atoms): 35 s on 8 vCPUs (AMD EPYC).", "r²SCAN+rVV10 search for saddles and their ends in our DFT code, with the learned potential PET-MAD choosing the steps (84 atoms): 1,346 s on 16 vCPUs (Intel Xeon).", "search for the lowest product with the learned potential PET-MAD and D3(BJ) (84 atoms): 243 s on 16 vCPUs (Intel Xeon).", "rev-vdW-DF2 single point in our DFT code, with a search for lower electronic states, 2 runs (64 to 84 atoms): 321 to 366 s each on 16 vCPUs (AMD EPYC).", "RPBE single point in our DFT code, with a search for lower electronic states, 2 runs (64 to 84 atoms): 256 to 676 s each on 16 vCPUs (AMD EPYC, Intel Xeon 6975P-C).", "rev-vdW-DF2 single point of a molecule in our DFT code, with a search for lower electronic states (20 atoms): 29 s on 8 vCPUs (AMD EPYC).", "RPBE single point of a molecule in our DFT code, with a search for lower electronic states (20 atoms): 18 s on 8 vCPUs (AMD EPYC).", "rev-vdW-DF2 single points on 2 structures in our DFT code, with a search for lower electronic states (84 atoms): 1,474 s on 16 vCPUs (Intel Xeon).", "RPBE single points on 2 structures in our DFT code, with a search for lower electronic states (84 atoms): 764 s on 16 vCPUs (Intel Xeon).", "r²SCAN+rVV10 force constants by finite differences in our DFT code, 3 runs (64 to 84 atoms): 177 to 8,881 s each on 16 vCPUs (AMD EPYC, Intel Xeon, Intel Xeon 6975P-C).", "r²SCAN+rVV10 force constants by finite differences in our DFT code (20 atoms): 292 s on 8 vCPUs (AMD EPYC)."]}